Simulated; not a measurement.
{"formula": "Cu3Mo2O9", "space_group": "P-1", "property": "vacancy", "of": {"defect": "Mo vacancy", "site": ["Mo", "2i", 0.4381, 0.3292, 0.2921], "charge": 0}, "method": {"name": "r²SCAN supercell, relaxed in a fixed cell", "program": "dft", "known_error": "In 25 pure metals the vacancy's energy was 0.3 eV from the measured one on average and up to 1.1 eV off, and five vacancies other than O's in compounds with a gap were 0.2 to 1.1 eV too low; no alloy or metallic compound was checked, and of magnetic compounds only two oxides, whose O vacancies were 0.3 and 0.9 eV too high."}, "notes": ["Those differ slightly, which adds to the error of any difference between the runs, and can by itself fail a check.", "It is in an antiferromagnetic supercell of 112 atoms that repeats every 10.9 Å.", "In the compound the chemical potential of Mo is at most its element's, and wherever it is lower, the vacancy costs less by as much.", "Only the neutral defect was calculated, though in a crystal with a gap a charged one may cost less.", "An element's sites are numbered in the order in which the structure lists them.", "The remaining notes are on the crystal's structure and ground state.", "r²SCAN can choose the wrong magnetic order, or give one to a crystal that really has none."], "caution": "The crystal's structure or ground state is in some doubt; see the notes after the results.", "structure": {"cell": {"a": 7.274, "b": 7.779, "c": 8.066, "alpha": 66.25, "beta": 89.92, "gamma": 66.55}, "sites": [["Cu", "2i", 0.0692, 0.1536, 0.4751], ["Cu", "2i", 0.1311, 0.7847, 0.9085], ["Cu", "2i", 0.2895, 0.905, 0.2689], ["Mo", "2i", 0.2042, 0.285, 0.8125], ["Mo", "2i", 0.4381, 0.3292, 0.2921], ["O", "2i", 0.0288, 0.0185, 0.3346], ["O", "2i", 0.1224, 0.5398, 0.7856], ["O", "2i", 0.0925, 0.2896, 0.6177], ["O", "2i", 0.1371, 0.127, 0.0226], ["O", "2i", 0.2565, 0.5941, 0.1626], ["O", "2i", 0.3073, 0.1704, 0.3592], ["O", "2i", 0.3885, 0.7598, 0.8407], ["O", "2i", 0.4232, 0.6969, 0.5133], ["O", "2i", 0.4686, 0.1777, 0.8273]], "relaxed_in": "r²SCAN", "starting_structure": "a calculated one from the Materials Project"}, "values": {"formation_energy_with_its_atom_put_in_its_element_eV": 10.7, "the_same_with_no_atom_moved_eV": 16.26, "element_as": "bcc Mo (space group Im-3m)", "change_of_net_moment_muB": 0.0}, "ground_state": {"method": "r²SCAN", "program": "dft", "energy_above_hull_meV_per_atom": 2, "magnetic_order": "antiferromagnetic"}, "notes_on_the_results": {"notes": ["Of the sites that DFT relaxed, the cheapest is Mo2.", "Relaxing moves the nearest atoms: 4 O by 0.20 Å inwards on average. That counts only the distance from the site, and the whole move is up to 1.85 Å. The distances that shorten by 0.4 Å or more, to under 3.6 Å, are 2 O–O from 2.88 to 1.28 Å, 1 Mo–O from 4.14 to 2.81 Å, 1 Cu–O from 3.25 to 2.55 Å, 1 Cu–O from 3.31 to 2.72 Å, 2 Cu–O from 4.30 to 2.77 Å, 1 Cu–O from 3.97 to 3.04 Å and 10 more, which may include new bonds.", "The crystal's gap in r²SCAN is 1.26 eV, and the vacancy leaves 3.0 electrons in it, about 0.4 eV above the valence band. Its empty levels lie down to about 0.1 eV under the conduction band, and further filled levels lie up to about 0.1 eV above the valence band.", "A learned potential (PET-OMat) gave DFT its first guesses. It also pushed the atoms around this vacancy to look for other minima, and the lowest that it reached in that way led DFT to the form that counts. Such a search can miss a still lower one. 12 further starting structures for DFT had a new bond or two between the vacancy's anions. Those gave no clearly lower form. Also relaxed: Mo1 from a pushed guess, 0.05 eV higher (its largest move is O's 1.60 Å, its shortest new contact is O–O at 1.28 Å and its highest filled level lies about 0.4 eV above the valence band); Mo1 from a starting structure with bonded anions, 0.07 eV higher (its largest move is O's 1.99 Å, its shortest new contact is O–O at 1.27 Å and its highest filled level lies about 0.6 eV above the valence band); Mo2 from a starting structure with bonded anions, 0.12 eV higher (its largest move is O's 2.88 Å, its shortest new contact is O–O at 1.26 Å and its highest filled level lies about 0.6 eV above the valence band); Mo1 from a starting structure with bonded anions, 0.62 eV higher; Mo1 from a starting structure with bonded anions, 0.89 eV higher; Mo2 from a starting structure with bonded anions, 1.25 eV higher; Mo1 from the undistorted crystal, 1.45 eV higher; Mo2 from a starting structure with bonded anions, 1.62 eV higher; Mo2 from a starting structure with bonded anions, 1.67 eV higher; Mo1 from a starting structure with bonded anions, 2.59 eV higher; Mo2 from the undistorted crystal, 3.71 eV higher.", "The remaining notes are on the crystal's structure and ground state.", "Without a U, the gap in r²SCAN of a compound with moments on an open d shell can be several times too narrow."]}, "run_times": {"this_property": ["The learned potential PET-OMat, relaxations of a supercell with a vacancy (111 atoms, 2 defect positions): 5.3 min on 16 vCPUs (AMD EPYC).", "r²SCAN relaxation in a fixed cell, 16 runs (4 k-points, spin-polarised): from 1.9 min (111 atoms, 7 steps) to 11 min (111 atoms, 19 steps) on 16 vCPUs, summing to 98 min.", "r²SCAN single point, 9 runs (spin-polarised): from 17 s (56 atoms, 8 k-points) to 2.9 min (111 atoms, 12 k-points) on 16 vCPUs (AMD EPYC), summing to 17 min.", "r²SCAN single point, with its SCF unconverged (111 atoms, 4 k-points, spin-polarised): 13 min on 16 vCPUs (AMD EPYC).", "r²SCAN single point (111 atoms, 4 k-points, spin-polarised): 30 min on 32 vCPUs (AMD EPYC).", "r²SCAN relaxation in a fixed cell, with its SCF unconverged (111 atoms, 4 k-points, spin-polarised): 12 min on 16 vCPUs (AMD EPYC).", "r²SCAN relaxation in a fixed cell (111 atoms, 4 k-points, spin-polarised, 18 steps): 2.5 h on 32 vCPUs (AMD EPYC).", "Together these used 136 vCPU-hours.", "Its runs, timed or not, include those on the perfect crystal, but not any shared ones behind its element's energy."]}}